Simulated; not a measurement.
{"formula": "Cs3TlNp2Se6", "space_group": "C2/m", "property": "relaxed structure and formation energy", "method": {"name": "r²SCAN+rVV10", "program": "dft", "known_error": "On compounds of Pa to Cm in our tests, with or without rVV10, it missed over 50 measured formation enthalpies by 0.07 to 0.08 eV per atom and 147 volumes by 2.2% on average."}, "notes": ["A learned potential took the relaxation's first steps, and DFT finished it. No distortion of lower symmetry was looked for, except any that an order of spins or orbitals brings, so the crystal may be unstable against one.", "The values with spin–orbit coupling rest on a further run, with no atom moved and the spins started along c. All the others leave it out. With Pa to Cm we haven't tested the coupling's effect on the formation energy against measurement, and it can differ much between functionals and between programs.", "The hull is built from a list of measured and predicted phases of these elements, in the same method. Most of those were relaxed by a learned potential and then loosely by DFT, which in a few left the potential's cell as it was.", "In our tests the cohesive energies of Th to Cm missed by up to 1 eV per atom.", "Without spin–orbit coupling, which lowers free atoms of Tl, Pb, Bi and Po, the cohesive energy is too high.", "A label such as Cs1 counts that element's sites, in the structure's order.", "The formation energy is relative to bcc Cs, hcp Tl, α-Np and trigonal Se.", "Our list of phases has no other structure of this formula, so none was compared.", "A partly filled 5f shell has several states in r²SCAN, and a calculation can end in one that is up to 0.1 eV per atom above the lowest, with another gap and another ranking of the magnetic orders.", "The moments on neptunium are the spins alone, without the orbital moment, which opposes the spin and is usually as large or larger. The real moments on neptunium, and their order, may be quite different, or they may vanish.", "Neptunium has no stable isotope, so this crystal is radioactive.", "With spin–orbit coupling a gap in r²SCAN+rVV10 is usually too narrow, so it needn't be nearer the real one than the gap without.", "r²SCAN+rVV10 can choose the wrong magnetic order, or give one to a crystal that really has none."], "structure": {"cell": {"a": 20.53, "b": 4.318, "c": 9.759, "beta": 107.69}, "sites": [["Cs", "2a", 0, 0, 0], ["Cs", "4i", 0.3509, 0, 0.6645], ["Tl", "2c", 0, 0, 0.5], ["Np", "4i", 0.3286, 0, 0.1653], ["Se", "4i", 0.1734, 0, 0.6439], ["Se", "4i", 0.1809, 0, 0.0446], ["Se", "4i", 0.4654, 0, 0.2457]], "relaxed_in": "r²SCAN+rVV10", "before_relaxation": {"source": "a calculated one from the Alexandria database", "space_group": "C2/m", "cell": {"a": 20.726, "b": 4.346, "c": 9.877, "beta": 107.74}, "sites": [["Cs", "2a", 0, 0, 0], ["Cs", "4i", 0.3485, 0, 0.6593], ["Tl", "2c", 0, 0, 0.5], ["Np", "4i", 0.3275, 0, 0.1612], ["Se", "4i", 0.1737, 0, 0.6505], ["Se", "4i", 0.1813, 0, 0.0424], ["Se", "4i", 0.4644, 0, 0.2444]]}}, "values": {"formation_energy_eV_per_atom": -1.468, "energy_above_hull_meV_per_atom": 15, "cohesive_energy_eV_per_atom": 4.03, "band_gap_eV": 0.59, "gap_is_direct": false, "least_direct_gap_eV": 0.79, "density_g_per_cm3": 6.25, "volume_Å3_per_atom": 34.34, "magnetic_order": "antiferromagnetic", "kind_of_order_is_decided_in_this_method": true, "net_moment_μB_per_formula_unit": 0.0, "formation_energy_with_spin_orbit_eV_per_atom": -1.451, "band_gap_with_spin_orbit_eV": 0.48, "dimensions_of_bonding": 3, "is_polar": false, "nearest_neighbours_Å": {"Np–Se": 2.68, "Tl–Se": 3.2, "Cs–Se": 3.46}, "neighbours": {"Cs1": "6 Se (4 at 3.46 and 2 at 3.61 Å)", "Cs2": "6 Se at 3.59 to 3.78 Å", "Tl": "6 Se (4 at 3.20 and 2 at 3.41 Å) [TlSe₆ octahedron, angles 74 to 106°]", "Np": "6 Se at 2.68 to 2.94 Å [NpSe₆ octahedron, angles 83 to 98°]", "Se1": "2 Np at 2.86 Å (98° apart), 1 Tl at 3.41 Å and 3 Cs (1 at 3.59 and 2 at 3.61 Å)", "Se2": "3 Np (1 at 2.90 and 2 at 2.94 Å) and 3 Cs (1 at 3.61 and 2 at 3.78 Å)", "Se3": "1 Np at 2.68 Å, 2 Tl at 3.20 Å and 3 Cs (2 at 3.46 and 1 at 3.60 Å)"}, "lowest_mixture_of_other_formulas": [{"formula": "CsNpSe2", "space_group": "P6_3/mmc", "share_of_atoms": 0.667, "formation_energy_eV_per_atom": -1.803, "structure_is_from": "Alexandria"}, {"formula": "CsTlSe2", "space_group": "C2/c", "share_of_atoms": 0.333, "formation_energy_eV_per_atom": -0.842, "structure_is_from": "OQMD"}], "energy_above_that_mixture_meV_per_atom": 15}, "notes_on_the_results": {"notes": ["Through its 6 Se, Tl shares edges with 2 Tl and 4 Np. Through its 6 Se, Np shares edges with 2 Tl and 4 Np. That count leaves out Cs.", "The band gap is indirect, from the zone-boundary point k = (0, 0, 0.5) to a point near k = (0, 0.39, 0.5). The least direct gap lies at the zone-boundary point k = (1, 0, −0.5). r²SCAN puts the filled 5f levels of neptunium too high and the empty ones too low, so the real gap may be much wider than r²SCAN's. Here k is in the reciprocal axes of the conventional cell.", "Spin–orbit coupling changes the gap by at most a third, and on average narrows the direct gaps by under a third of the least one, so the bands are taken not to be inverted by it."]}, "run_times": {"relaxation_and_ground_state": ["The learned potential PET-OMat, first guess at the structure, which DFT may not use (12 atoms): 8 s on 4 vCPUs (AMD EPYC).", "r²SCAN+rVV10 single point (12 atoms, 24 k-points, spin-polarised): 3.1 min on 4 vCPUs (Intel Xeon).", "r²SCAN+rVV10 single point, 14 runs (spin-polarised, light settings): from 79 s (12 atoms, 108 k-points) to 12 min (24 atoms, 60 k-points) on 16 vCPUs, summing to 51 min.", "r²SCAN+rVV10 single point (48 atoms, 36 k-points, spin-polarised, light settings): 18 min on 32 vCPUs (Intel Xeon).", "r²SCAN+rVV10 relaxation, 5 runs (spin-polarised): from 5.3 min (12 atoms, 240 k-points, 2 steps) to 17 min (24 atoms, 36 k-points, 8 steps) on 16 vCPUs (Intel Xeon), summing to 41 min.", "r²SCAN+rVV10 relaxation (24 atoms, 60 k-points, spin-polarised, 2 steps): 14 min on 32 vCPUs (Intel Xeon).", "r²SCAN+rVV10 single point, with its SCF unconverged (48 atoms, 36 k-points, spin-polarised, light settings): 34 min on 16 vCPUs (Intel Xeon).", "r²SCAN+rVV10 relaxation, with its SCF unconverged (24 atoms, 60 k-points, spin-polarised): 12 min on 16 vCPUs (Intel Xeon).", "r²SCAN+rVV10 single point with band energies, 3 runs (12 atoms, spin-polarised): from 2.7 min (36 k-points, bands at 13 k-points) to 7.2 min (120 k-points, bands at 132 k-points) on 16 vCPUs (Intel Xeon), summing to 14 min.", "r²SCAN+rVV10+SOC single point with band energies, 2 runs (12 atoms, 36 k-points): 13 min (bands at 13 k-points) and 56 min (with a search for the band edges over many further k-points) on 16 vCPUs (Intel Xeon).", "Together these used 76 vCPU-hours."]}}